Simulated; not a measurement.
{"formula": "Ca3MgFe2(CO3)6", "space_group": "P-1", "property": "lattice thermal conductivity", "of": {"temperature_K": 600}, "method": {"name": "the phonons' Boltzmann equation with three-phonon, four-phonon and isotope scattering but none by spins, and wave-like tunnelling between branches, on forces from r²SCAN+U", "program": "The DFT code, phono3py 4.13 and FourPhonon 1.3, with our own scripts for the force constants", "known_error": "In our test of r²SCAN near 300 K on 7 crystals with such strongly damped phonons, it was typically a factor of 1.4 from the measured value, and mostly too low. None of those was a metal or a magnet, or held hydrogen."}, "notes": ["Ca and Mg are ordered here on sites with like surroundings, over which a real sample may mix them at random. The conductivity is the ordered model's. Scattering by disorder is left out, so the disordered alloy's may be several times lower, above all where it mixes unlike masses.", "The conductivity is a mean over directions, for the perfect lattice as it is at 0 K, whether or not that survives to this temperature.", "The force constants were fitted to the forces in 70 randomly displaced supercells, with Born charges found by perturbation theory with PBEsol+U, on the crystal as relaxed in that, with a U of 3.5 eV on Fe.", "The forces are those of the antiferromagnetic state that was calculated, at 0 K. Heat that the spins carry is left out, and so is their scattering of phonons. That scattering would lower the lattice's part, above all where the spins are disordered. In our test at 300 K, MnF₂, MnO and MnTe, and NiO and Fe₂O₃ with a U, came out at 0.7 to 1.4 times their measured conductivities, but Cr₂O₃ at 3.4 times.", "The strongest bonds set the cubic forces' share, which says little of a loosely held atom.", "The carriers' medians are weighted by the heat that each mode carries, and that of the free path needn't be the product of the other two. These medians follow whichever modes still carry the heat, so more scattering can raise them.", "Branches are counted from the lowest at each wavevector.", "The phonons' mesh has 147 wavevectors, and a listed mode's share of the heat is that of all its equivalent wavevectors together. The modes nearest Γ also stand for the longer waves that the mesh misses, so their shares, and those of the lowest frequencies, depend on the mesh. The four-phonon rates are sampled at random, so the lifetime and share of a mode that is scattered mostly that way can be far off.", "Tunnelling between branches is in the conductivity, and is left out of the shares of the heat and of the medians.", "This cell is nearly made up of copies of a smaller one, whose branches it folds together, so tunnelling's share isn't settled. In our test, on structures that a learned potential relaxed and with its forces, practically pure MgO, Si and AlN in cells of 16 to 64 atoms got 11 to 25% less conductivity than in their own cells, and up to 22% of it counted as tunnelling, against under 1%.", "An element's sites are numbered in the order in which the structure lists them.", "The heat capacity and the diffusivity too are the vibrations' alone.", "Wavevectors q are in the reciprocal axes of the conventional cell.", "The remaining notes are on the crystal's structure and ground state.", "In our tests on oxides, the gap in r²SCAN with a U missed measured ones by 0.5 eV on average, and was about as often too wide as too narrow.", "r²SCAN+U can choose the wrong magnetic order, or give one to a crystal that really has none.", "With a U, an order of the d orbitals can distort a crystal far more than it really does."], "caution": "Some of these results are doubtful; see the notes after them.", "structure": {"cell": {"a": 4.811, "b": 4.83, "c": 16.095, "alpha": 90.37, "beta": 90.38, "gamma": 119.43}, "sites": [["Ca", "1a", 0, 0, 0], ["Ca", "2i", 0.3283, 0.6633, 0.3364], ["Mg", "1b", 0, 0, 0.5], ["Fe", "2i", 0.3361, 0.6682, 0.832], ["C", "2i", 0.0057, 0.0015, 0.7542], ["C", "2i", 0.3341, 0.6657, 0.09], ["C", "2i", 0.3366, 0.6687, 0.575], ["O", "2i", 0.0298, 0.7467, 0.7545], ["O", "2i", 0.0571, 0.6423, 0.0884], ["O", "2i", 0.0923, 0.3882, 0.5762], ["O", "2i", 0.2592, 0.275, 0.7527], ["O", "2i", 0.2705, 0.0201, 0.2477], ["O", "2i", 0.2988, 0.9143, 0.5762], ["O", "2i", 0.3603, 0.412, 0.09], ["O", "2i", 0.3804, 0.2955, 0.4242], ["O", "2i", 0.4136, 0.0601, 0.9115]], "relaxed_in": "r²SCAN+U (U = 2.5 eV on Fe)", "starting_structure": "a calculated one from the Materials Project"}, "values": {"conductivity_W_per_m_K": 2.3, "conductivity_by_axis_W_per_m_K": {"a": 2.5, "b": 2.4, "c": 2.0}, "principal_conductivities_W_per_m_K": [1.9, 2.3, 2.5], "isotopically_pure_conductivity_W_per_m_K": 2.3, "conductivity_in_100_nm_grains_W_per_m_K": 2.1, "conductivity_by_axis_within_one_100_nm_grain_W_per_m_K": {"a": 2.4, "b": 2.3, "c": 1.7}, "frequency_below_which_heat_is_carried_in_100_nm_grains_cm-1": {"50%": 87, "90%": 217}, "percent_of_heat_by_the_lowest_three_branches_in_100_nm_grains": 45, "lattice_thermal_diffusivity_mm2_per_s": 0.72, "isochoric_heat_capacity_MJ_per_m3_K": 3.16, "heat_carriers": {"median_free_path_nm": 6.3, "median_speed_km_per_s": 3.1, "median_lifetime_ps": 1.9, "percent_of_heat_capacity_that_carries_half_the_heat": 0.89}, "frequency_below_which_heat_is_carried_cm-1": {"50%": 81, "90%": 207}, "percent_of_heat_by_frequency_cm-1": {"0 to 50": 31, "50 to 100": 37, "100 to 150": 14, "150 to 200": 6, "200 to 250": 3, "250 to 300": 2, "300 to 350": 1, "over 350": 4}, "percent_of_heat_by_branch": {"1": 15, "2": 20, "3": 14, "4": 7, "5": 6, "6": 12, "7 to 90": 27}, "modes_that_carry_the_most_heat": [{"branch": 3, "at": "q = (0, 0, 1/3)", "equivalent_wavevectors": 2, "frequency_cm-1": 41, "speed_km_per_s": 5.7, "lifetime_ps": 13, "percent_of_heat": 6.8}, {"branch": 2, "at": "q = (1/7, 0, 0)", "equivalent_wavevectors": 2, "frequency_cm-1": 48, "speed_km_per_s": 4.6, "lifetime_ps": 4.3, "percent_of_heat": 2.4}, {"branch": 2, "at": "q = (0, 0, 1/3)", "equivalent_wavevectors": 2, "frequency_cm-1": 24, "speed_km_per_s": 4.2, "lifetime_ps": 7.8, "percent_of_heat": 2.1}, {"branch": 6, "at": "q = (1/7, −1/7, 0)", "equivalent_wavevectors": 2, "frequency_cm-1": 92, "speed_km_per_s": 5.6, "lifetime_ps": 2.5, "percent_of_heat": 2.0}, {"branch": 2, "at": "q = (0, 1/7, 1/3)", "equivalent_wavevectors": 2, "frequency_cm-1": 43, "speed_km_per_s": 4.2, "lifetime_ps": 5.3, "percent_of_heat": 1.9}, {"branch": 2, "at": "q = (1/7, 0, −1/3)", "equivalent_wavevectors": 2, "frequency_cm-1": 42, "speed_km_per_s": 3.7, "lifetime_ps": 6.5, "percent_of_heat": 1.9}, {"branch": 2, "at": "q = (1/7, −1/7, 1/3)", "equivalent_wavevectors": 2, "frequency_cm-1": 45, "speed_km_per_s": 3.8, "lifetime_ps": 6.2, "percent_of_heat": 1.9}, {"branch": 6, "at": "q = (0, 0, 1/3)", "equivalent_wavevectors": 2, "frequency_cm-1": 81, "speed_km_per_s": 5.6, "lifetime_ps": 4.4, "percent_of_heat": 1.9}], "heat_capacity_weighted_anharmonic_linewidth_percent_of_frequency": 5.2, "that_linewidth_without_four_phonon_scattering_percent": 3.2, "cubic_forces_at_classical_thermal_displacements_percent_of_harmonic": 18, "four_phonon_percent_of_heat_carrying_phonons_scattering": 23, "tunnelling_percent_of_conductivity": null}, "ground_state": {"method": "r²SCAN+U", "program": "dft", "energy_above_hull_meV_per_atom": 1, "magnetic_order": "antiferromagnetic"}, "notes_on_the_results": {"notes": ["Those differ slightly, which adds to the error of any difference between the runs, and can by itself fail a check.", "The direction of the lowest principal value lies 9° from c.", "The conductivity would be 25% higher without four-phonon scattering, and unchanged in the relaxation-time approximation.", "Our own correction for the longest sound waves, which phono3py's mesh samples poorly, gives 9% of the conductivity.", "The grains' walls are taken to scatter every phonon. The conductivity in grains includes 0.87 W/(m K) of tunnelling, which was calculated again with the walls' scattering added to the modes' widths. The values by axis within one grain include tunnelling.", "Tunnelling isn't calculated again for the mean values without four-phonon scattering and with one isotope of each element, but is held at 0.87 W/(m K).", "By the fitted force constants, the lowest optical mode at Γ is 68 cm⁻¹, moving the atoms mostly along a, with 52% of its kinetic energy on O (10% on O8), 20% on Ca (12% on Ca1) and 13% on C; and the lowest mode of the waves that double the cell, at q = (0, 0, 1/2), is 33 cm⁻¹, moving the atoms mostly along a, with 45% of its kinetic energy on O, 26% on Fe, 18% on Ca (13% on Ca1) and 11% on C. Under 40 cm⁻¹ the fit can be off by tens of cm⁻¹, and can hide a weak instability. A mode can be low because its atoms are heavy, so these shares needn't show which atom is held most loosely.", "At 600 K its phonons are strongly damped. Heat then also shifts their frequencies, which is left out, and can change the value by a third or more.", "A separate calculation of its harmonic spectrum, by frozen waves, found no imaginary mode at its own wavevectors.", "The remaining notes are on the crystal's structure and ground state.", "The crystal's relaxation began in space group P-3 with 30 atoms in the primitive cell, and didn't keep that symmetry."]}, "run_times": {"this_property": ["Drawing of randomly displaced supercells: 9 s on 4 vCPUs (AMD EPYC).", "r²SCAN+U single point, 67 runs (spin-polarised): from 94 s (180 atoms, 2 k-points) to 33 min (300 atoms, 3 k-points) on 16 vCPUs, summing to 7.6 h.", "r²SCAN+U single point, with its SCF unconverged, 7 runs (spin-polarised): from 18 min (300 atoms, 1 k-point) to 2.3 h (300 atoms, 2 k-points) on 16 vCPUs (AMD EPYC), summing to 7.1 h.", "r²SCAN+U single point, 7 runs (spin-polarised): from 23 min (300 atoms, 1 k-point) to 1.9 h (300 atoms, 2 k-points) on 32 vCPUs, summing to 9.3 h.", "PBEsol+U single point, 3 runs (60 atoms, spin-polarised): from 22 s (20 k-points) to 59 s (64 k-points) on 16 vCPUs (AMD EPYC), summing to 1.9 min.", "PBEsol+U search for the lowest filling of the orbitals (60 atoms, 6 k-points, spin-polarised, light settings): 76 s on 16 vCPUs (AMD EPYC).", "PBEsol+U relaxation (60 atoms, 20 k-points, spin-polarised, 6 steps): 80 s on 16 vCPUs (AMD EPYC).", "PBEsol+U single point with band energies, 2 runs (60 atoms, 64 k-points, spin-polarised): 57 s (bands at 15 k-points) and 92 s (bands at 53 k-points) on 16 vCPUs (AMD EPYC).", "PBEsol+U DFPT permittivity and Born charges with their ground state (60 atoms, 20 k-points, spin-polarised): 26 min on 16 vCPUs (AMD EPYC).", "phono3py and FourPhonon, phonon Boltzmann transport with three-phonon scattering and randomly sampled four-phonon processes, after a fit of force constants to given forces (30 atoms, 147 three-phonon q-points): 23 min on 32 vCPUs (AMD EPYC).", "Together these used 555 vCPU-hours."]}}